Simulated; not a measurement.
{"series": "CH3C(O)NCH2*, on the clean faces of conductors", "what_changes": "the face", "about": "These values are gathered from the members' own records, and the series may have further members that aren't given here. A pair of members is compared in the methods that have both. The methods disagree on it if two put it in opposite orders, each by more than any stated margin, and it's otherwise too close to tell if one is within that margin. Signs are counted likewise. A percentage is null where the mean size is within the margin. Agreement between methods doesn't show that they're right.", "quantities": [{"quantity": "the energy of CH3C(O)NCH2(g) → CH3C(O)NCH2*, in eV", "methods_and_checks": ["Plane-wave PAW DFT. rev-vdW-DF2 made the structures and vibrations, from starts that learned potentials proposed, and r²SCAN+rVV10, optB88-vdW and RPBE are single points on those structures. optB88-vdW is close kin to rev-vdW-DF2, so their agreement shows little, and RPBE has no dispersion, so it binds large fragments too weakly. A star marks what is adsorbed. Each fragment is alone in its cell on a clean face, where a film that grows is crowded and rough. Energies are electronic, with no zero-point energy unless they say so. Against 9 binding energies of H, O and small molecules on Ru, Rh and Ir, derived from measurements, the mean absolute error was 0.33 eV (29% of the mean size) in rev-vdW-DF2, 0.49 (43%) in r²SCAN+rVV10, 0.33 (29%) in optB88-vdW and 0.29 (25%) in RPBE. In rev-vdW-DF2, all of them were too strong. RPBE's error is mostly that of NH₃ and two alkanes, which it binds too weakly or not at all. In rev-vdW-DF2, 7 differences between them of over 0.2 eV (0.61 on average) were 25% off, and 100% had the right sign. So rev-vdW-DF2 missed our pass mark (0.2 eV and 25%, with differences under 50% off and 85% right in sign). Trends between faces are barely tested. No measured case had a halogen, a precursor or a large ligand, or was on Mo or a compound."], "members": [{"member": "Cu(111)", "rev-vdW-DF2": -1.32, "r²SCAN+rVV10": -1.8, "optB88-vdW": -1.33, "RPBE": -0.09}, {"member": "Ni(111)", "rev-vdW-DF2": -2.19, "r²SCAN+rVV10": -2.64, "optB88-vdW": -2.19, "RPBE": -0.87}, {"member": "Rh(111)", "rev-vdW-DF2": -2.47, "r²SCAN+rVV10": -2.86, "optB88-vdW": -2.43, "RPBE": -1.09}, {"member": "Ru(0001)", "rev-vdW-DF2": -2.92, "r²SCAN+rVV10": -3.27, "optB88-vdW": -2.87, "RPBE": -1.54}, {"member": "Ru(10-15)", "rev-vdW-DF2": -3.23, "r²SCAN+rVV10": -3.58, "optB88-vdW": -3.2, "RPBE": -2.11}], "agreement": {"margin": 0.05, "all methods but RPBE": {"on_each_member's_sign": {"agree": 5, "disagree": 0}, "on_each_pair's_order": {"agree": 10, "disagree": 0}}, "all methods": {"on_each_member's_sign": {"agree": 5, "disagree": 0}, "on_each_pair's_order": {"agree": 10, "disagree": 0}}, "r²SCAN+rVV10 against rev-vdW-DF2": {"on_each_member's_sign": {"agree": 5, "disagree": 0}, "on_each_pair's_order": {"agree": 10, "disagree": 0}, "mean_difference": -0.404, "mean_absolute_difference_as_percent_of_the_mean_size": 16.7, "mean_absolute_difference_in_changes_between_members_as_percent_of_their_mean_size": 7.9}, "optB88-vdW against rev-vdW-DF2": {"on_each_member's_sign": {"agree": 5, "disagree": 0}, "on_each_pair's_order": {"agree": 10, "disagree": 0}, "mean_difference": 0.022, "mean_absolute_difference_as_percent_of_the_mean_size": 1.1, "mean_absolute_difference_in_changes_between_members_as_percent_of_their_mean_size": 3.5}, "RPBE against rev-vdW-DF2": {"on_each_member's_sign": {"agree": 5, "disagree": 0}, "on_each_pair's_order": {"agree": 10, "disagree": 0}, "mean_difference": 1.29, "mean_absolute_difference_as_percent_of_the_mean_size": 53.0, "mean_absolute_difference_in_changes_between_members_as_percent_of_their_mean_size": 14.7}}}]}